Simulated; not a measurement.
{"formula": "Cs3Ho2ScTe6", "space_group": "C2/m", "property": "band gap", "method": {"name": "HSE06, without phonons or spin–orbit coupling, but for the values that name the coupling", "program": "our DFT code", "known_error": "In our tests on six semiconductors with 4f electrons in the core, HSE06's gap was narrower than the measured one, mostly an edge of absorption, by 0.35 eV on average and by up to 0.6."}, "notes": ["Real 4f levels can lie within the gap, and absorb light below it.", "Coordinates of k are in the reciprocal axes of the conventional cell.", "The remaining notes are on the crystal's structure and ground state.", "Ho is calculated as trivalent, with its 4f electrons held in the core, so their moment and levels are left out. Its PAW file is pslibrary's, regenerated with an added f projector that was set by agreement with VASP.", "The ground state's values with spin–orbit coupling are our DFT code's without it, plus the changes that VASP finds in r²SCAN, since our DFT code can't add it with our PAW files that hold 4f electrons in the core."], "caution": "The crystal's structure or ground state is in some doubt; see the notes after the results.", "values": {"band_gap_eV": 1.76, "gap_type": "indirect", "valence_top_at": "Γ", "conduction_bottom_at": "zone-boundary point k = (0.5, 0.5, −0.5)", "least_direct_gap_eV": 2.43, "least_direct_gap_at": "Γ", "band_gap_with_spin_orbit_eV": 1.46, "least_direct_gap_with_spin_orbit_eV": 2.14}, "structure": {"cell": {"a": 7.66, "b": 13.266, "c": 9.192, "beta": 106.13}, "sites": [["Cs", "2a", 0, 0, 0], ["Cs", "4g", 0, 0.3295, 0], ["Ho", "4h", 0, 0.1663, 0.5], ["Sc", "2d", 0, 0.5, 0.5], ["Te", "4i", 0.2393, 0, 0.6888], ["Te", "8j", 0.2241, 0.3381, 0.6869]], "relaxed_in": "r²SCAN+rVV10", "starting_structure": "a calculated one from the Alexandria database"}, "ground_state": {"method": "r²SCAN+rVV10", "program": "our DFT code", "energy_above_hull_meV_per_atom": 5, "band_gap_eV": 1.35, "band_gap_with_spin_orbit_eV": 1.05, "magnetic_order_without_4f_moments": "none"}, "notes_on_the_results": {"notes": ["The gap with spin–orbit coupling is HSE06's, less the 0.30 eV that the coupling takes from the gap in VASP's r²SCAN on this structure. That is only an estimate, and may be too wide, since VASP's band edges weren't searched for. The least direct gap with it is estimated in the same way. The coupling can't be added in our DFT code, since our PAW files with 4f electrons in the core are only scalar-relativistic.", "The remaining notes are on the crystal's structure and ground state.", "The ground state's band edges weren't searched for again with spin–orbit coupling, so its gap with that may be too wide."]}, "run_times": {"this_property": ["Our DFT code, HSE06 single point with band energies (12 atoms, 36 k-points, bands at 6 k-points): 2.6 min on 32 vCPUs (Intel Xeon)."]}}